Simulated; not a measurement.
{"formula": "Ba2GaSn6", "space_group": "Fm-3m", "property": "relaxed structure and formation energy", "method": {"name": "r²SCAN", "program": "dft", "known_error": "On alloys and other crystals with few anions or none in our tests, it missed measured formation enthalpies by 0.05 eV per atom and volumes by 1.5% on average. Its competing phases and elements may have used any of our builds. Put on one zero, their energies agreed within 0.13 meV per atom in nine of ten, but about one magnetic run in fifty ended in another state."}, "notes": ["A learned potential took the relaxation's first steps, and DFT finished it. No distortion of lower symmetry was looked for, except any that an order of spins or orbitals brings, so the crystal may be unstable against one.", "The values with spin–orbit coupling rest on a further run, with no atom moved. All the others leave it out.", "The hull is built from a list of measured and predicted phases of these elements, in the same method. Most of those were relaxed by a learned potential and then loosely by DFT, which in a few left the potential's cell as it was.", "The states at the Fermi level are averaged over about 0.1 eV.", "The formation energy is relative to bcc Ba, α-Ga and grey Sn.", "Our list of phases has no other structure of this formula, so none was compared.", "r²SCAN puts grey tin, the reference for Sn, about 0.1 eV per atom too far below white tin, the metal (against the real difference in Mehl et al., arXiv:2010.07168). So a metal's formation energy can be about 0.1 eV too high for each Sn atom, as our fit to measured intermetallics also finds, with a wide scatter. That changes its energy above the hull only where elemental Sn is a competing phase."], "structure": {"cell": {"a": 10.397}, "sites": [["Ba", "8c", 0.25, 0.25, 0.25], ["Ga", "4a", 0, 0, 0], ["Sn", "24e", 0.2872, 0, 0]], "relaxed_in": "r²SCAN", "before_relaxation": {"source": "a calculated one from the Alexandria database", "space_group": "Fm-3m", "cell": {"a": 10.433}, "sites": [["Ba", "8c", 0.25, 0.25, 0.25], ["Ga", "4a", 0, 0, 0], ["Sn", "24e", 0.2855, 0, 0]]}}, "values": {"formation_energy_eV_per_atom": -0.352, "energy_above_hull_meV_per_atom": 125, "cohesive_energy_eV_per_atom": 3.29, "band_gap_eV": 0.0, "states_at_fermi_level_per_eV_per_atom": 0.4, "unenhanced_sommerfeld_coefficient_mJ_per_K2_per_mol_of_atoms": 0.94, "density_g_per_cm3": 6.24, "volume_Å3_per_atom": 31.22, "magnetic_order": "none", "formation_energy_with_spin_orbit_eV_per_atom": -0.353, "band_gap_with_spin_orbit_eV": 0.0, "states_at_fermi_level_with_spin_orbit_per_eV_per_atom": 0.4, "dimensions_of_bonding": 3, "is_polar": false, "nearest_neighbours_Å": {"Ga–Sn": 2.99, "Ba–Sn": 3.7}, "neighbours": {"Ba": "12 Sn at 3.70 Å [distorted cuboctahedron]", "Ga": "6 Sn at 2.99 Å [octahedron]", "Sn": "1 Ga at 2.99 Å, 4 Sn at 3.13 Å and 4 Ba at 3.70 Å"}, "lowest_mixture_of_other_formulas": [{"formula": "BaSn2", "space_group": "P-3m1", "share_of_atoms": 0.583, "formation_energy_eV_per_atom": -0.696, "structure_is_from": "the Materials Project"}, {"formula": "Sn", "share_of_atoms": 0.278}, {"formula": "BaGa4", "space_group": "I4/mmm", "share_of_atoms": 0.139, "formation_energy_eV_per_atom": -0.509, "structure_is_from": "the Materials Project"}], "energy_above_that_mixture_meV_per_atom": 125}, "notes_on_the_results": {"notes": ["No moments survive from a start with parallel spins."]}, "run_times": {"relaxation_and_ground_state": ["The learned potential PET-MAD, first guess at the structure, which DFT may not use (9 atoms): 11 s on 4 vCPUs (Intel Xeon).", "r²SCAN single point, 4 runs (9 atoms): from 6 s (5×5×5 k-mesh, light settings) to 10 s (7×7×7 k-mesh) on 4 vCPUs (AMD EPYC), summing to 33 s.", "r²SCAN relaxation (9 atoms, 5×5×5 k-mesh, 3 steps): 7 s on 4 vCPUs (AMD EPYC).", "r²SCAN single point with band energies (9 atoms, 6×6×6 k-mesh, bands at 47 k-points): 20 s on 4 vCPUs (AMD EPYC).", "r²SCAN single point with density of states (9 atoms, 4×4×4 k-mesh, 8×8×8 k-mesh for the density of states): 12 s on 4 vCPUs (AMD EPYC).", "r²SCAN+SOC single point with density of states (9 atoms, 4×4×4 k-mesh, 8×8×8 k-mesh for the density of states): 11 s on 16 vCPUs (Intel Xeon).", "Together these used 8.5 vCPU-minutes."]}}